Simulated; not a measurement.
{"reaction": "Sn(NH2)4 → Sn(NH2)3 + NH2", "what": "Loss of NH2 from tetraamidotin as a radical, in the gas", "ligands": {"NH2": "amido"}, "about": "Each species is calculated as one uncharged molecule in vacuum, in its lowest form found, whatever its form in a real solid, liquid or vapour. Molecules are chosen to fill series, and some have never been made.", "series": ["Loss of NH2 from M(NH2)4 as a radical, in the gas", "Loss of X from Sn(NH2)3X as a radical, in the gas", "Loss of X from SnX4 as a radical, in the gas", "Loss of NH2 from Sn(NH2)3Z as a radical, in the gas", "Loss of NH2 from Sn(NH2)Z3 as a radical, in the gas", "Loss of NH2 from Sn(NH2)ₙMe₄₋ₙ as a radical, in the gas", "Loss of NH2 from Sn(NH2)ₙ(NMe2)₄₋ₙ as a radical, in the gas", "Loss of NH2 from Sn(NH2)ₙCl₄₋ₙ as a radical, in the gas"], "method": {"program": "The DFT code, in Gaussian basis sets, with all electrons and scalar relativity (X2C).", "structures": "Shapes, conformers and spins were searched with the learned potential OrbMol-v2. The lowest few of each spin were then relaxed in PBE0-D3(BJ), which also gave the harmonic vibrations. That used x2c-TZVPPall on C and H, and the energies' basis on other atoms.", "energies": "Single points on those structures, each with a search for lower electronic states, in x2c-TZVPPall (quadruple zeta from K on) with added diffuse functions, and with no counterpoise correction. Open shells are unrestricted, and so is a singlet where that lowers it. Each species has the spin that is lowest in ωB97M-V, which is the main method. ωB97M(2) is a double hybrid.", "CCSD(T)": "On restricted Hartree–Fock orbitals, in x2c-TZVPPall, plus MP2's change on going to x2c-QZVPPall with added diffuse functions. Hf to Hg instead have cc-pwCVTZ-PP and cc-pwCVQZ-PP, with core potentials. The valence is correlated, with any shells just under it, and the rest is frozen. It isn't extrapolated to a complete basis.", "thermal_terms": "An ideal gas at 1 bar, of rigid rotors with PBE0-D3(BJ)'s unscaled harmonic vibrations. The entropy of modes under about 100 cm⁻¹ is damped by Grimme's formula. Only one conformer counts, so entropies and free energies of floppy molecules are rough. All the methods share these terms, and the spin–orbit shift.", "charges_and_bond_orders": "Intrinsic charges and spin populations come from the DFT code's own form of intrinsic atomic orbitals, and bond orders are Wiberg–Mayer indices in similar orbitals.", "spin_orbit_coupling": "Its shift is that of self-consistent two-component PBE0, in a triple-zeta basis with spin–orbit core potentials on heavy atoms. A light degenerate radical has its first-order lowering instead, and a free F, Cl or Br atom has its hydride's shift plus that lowering (an atom's from the DFT code's built-in PBE atom)."}, "check_against_measurements": "This reaction counts as unchecked, as the check had too few cases like it. On 36 measured main-group bond enthalpies (nearly all to H, halogens or alkyls, and none of them to Ga or In), ωB97M-V is off by a mean of 10 kJ/mol (3.1%), and passes the marks that were set beforehand.", "check_of_the_search": "Of 139 random reactions that were searched again, with 2.5 times the effort and other random starts, 0 of 263 species and 2 of 32 saddles came out over 4 kJ/mol lower. The largest fall in a barrier was 41 kJ/mol (13%). The reaction enthalpies moved by a mean of 0.1 kJ/mol (0.04%). That leaves out 1 whose repeat hadn't ended.", "products_less_reactants": {"enthalpy_at_298_K_kJ_per_mol": {"ωB97M-V": 307.3, "PBE0-D3(BJ)": 290.6, "r²SCAN-D4": 273.3, "ωB97M(2)": 314.6, "CCSD(T)": 310.2}, "agreement": "The 5 values agree on its sign. They span 41 kJ/mol, or 13% of ωB97M-V's.", "its_parts_kJ_per_mol": {"ωB97M-V electronic energy": 322.2, "spin–orbit shift": -0.2, "PBE0-D3(BJ) zero-point energy": -18.9, "heating to 298 K": 4.2}, "PBE0-D3(BJ)_entropy_at_298_K_J_per_mol_K": 169, "ωB97M-V_Gibbs_energy_at_1_bar_kJ_per_mol": {"298 K": 257, "500 K": 223, "700 K": 189}, "D3(BJ)_dispersion's_part_of_PBE0's_value_kJ_per_mol": 5.6}, "the_broken_bond_in_PBE0-D3(BJ)": {"ligand": "NH2", "distances_Å": {"Sn–N": 2.022}, "bond_order": 0.82, "relaxed_force_constant_N_per_m": 267, "ligand's_intrinsic_charge_e": -0.39, "ligand's_Bader_charge_e": -0.54, "electronic_energy_to_part_the_unrelaxed_fragments_kJ_per_mol": 330, "their_relaxation_afterwards_kJ_per_mol": {"the rest": -24, "the ligand": -2}}, "ceilings_on_the_rate": {"method": "A rough ceiling, as no path was searched: the equilibrium constant, times the rate at which the two products would rejoin if every collision of hard spheres 5 Å across did so, and at most kT/h. A barrier to rejoining, a change of spin or the need to line up makes the real rate lower, perhaps by powers of ten. It's the forward rate alone, in the high-pressure limit, so a small molecule at a reactor's pressure can be far slower, and a surface far faster. The rates aren't checked against measurements, and an error of 10 kJ/mol changes one 8-fold at 300 °C. The methods share their entropies, whose error can be tenfold too, and isn't in the spread.", "200 °C": {"log10_of_the_rate_per_s": {"ωB97M-V": -15.1, "PBE0-D3(BJ)": -13.2, "r²SCAN-D4": -11.3, "ωB97M(2)": -15.9, "CCSD(T)": -15.4}, "spread_across_methods_in_powers_of_ten": 4.6, "in_ωB97M-V": {"set_by": "the products' parting", "ΔH_kJ_per_mol": 306, "log10_of_the_prefactor_of_exp(−ΔH/RT)_per_s": 18.7}}, "300 °C": {"log10_of_the_rate_per_s": {"ωB97M-V": -9.2, "PBE0-D3(BJ)": -7.7, "r²SCAN-D4": -6.1, "ωB97M(2)": -9.9, "CCSD(T)": -9.5}, "spread_across_methods_in_powers_of_ten": 3.8, "in_ωB97M-V": {"set_by": "the products' parting", "ΔH_kJ_per_mol": 305, "log10_of_the_prefactor_of_exp(−ΔH/RT)_per_s": 18.6}}, "400 °C": {"log10_of_the_rate_per_s": {"ωB97M-V": -5.1, "PBE0-D3(BJ)": -3.8, "r²SCAN-D4": -2.5, "ωB97M(2)": -5.7, "CCSD(T)": -5.3}, "spread_across_methods_in_powers_of_ten": 3.2, "in_ωB97M-V": {"set_by": "the products' parting", "ΔH_kJ_per_mol": 304, "log10_of_the_prefactor_of_exp(−ΔH/RT)_per_s": 18.5}}}, "species": [{"species": "Sn(NH2)4", "name": "tetraamidotin", "formula": "H8N4Sn", "spin": "singlet", "starts_relaxed": {"by the learned potential": 48, "by DFT, until clearly higher": 3}, "in_PBE0-D3(BJ)": {"bonds_to_the_centre": [{"ligand": "NH2", "count": 4, "distances_Å": {"Sn–N": 2.022}, "bond_order": 0.82, "relaxed_force_constant_N_per_m": 267, "ligand's_intrinsic_charge_e": -0.39}], "angles_degrees": {"N–Sn–N": [103, 124]}, "centre's_charge_e": {"intrinsic": 1.55, "Bader": 2.17}, "dipole_moment_D": 0.0, "highest_filled_level_eV": -6.98, "orbital_gap_eV": 6.14, "zero_point_energy_kJ_per_mol": 267.0, "entropy_at_298_K_J_per_mol_K": 386, "strongest_harmonic_infrared_bands_[cm⁻¹,km/mol]": [[226, 88], [524, 638], [623, 152], [850, 58], [1555, 86]], "atoms_Å": "Sn 0.000 0.000 0.000; N 0.874 1.117 -1.441; H 0.835 0.704 -2.363; H 1.836 1.360 -1.246; N 0.609 -1.851 0.540; H 1.547 -1.882 0.916; H 0.544 -2.537 -0.200; N 0.353 1.083 1.671; H -0.055 0.692 2.509; H 0.067 2.050 1.603; N -1.837 -0.349 -0.770; H -2.446 -0.873 -0.157; H -2.326 0.485 -1.063"}}, {"species": "Sn(NH2)3", "name": "triamidotin", "formula": "H6N3Sn", "spin": "doublet", "⟨S²⟩_in_ωB97M-V": 0.758, "starts_relaxed": {"by the learned potential": 32, "by DFT, until clearly higher": 1}, "in_PBE0-D3(BJ)": {"bonds_to_the_centre": [{"ligand": "NH2", "count": 3, "distances_Å": {"Sn–N": 2.049}, "bond_order": 0.9, "relaxed_force_constant_N_per_m": 229, "ligand's_intrinsic_charge_e": -0.35}], "angles_degrees": {"N–Sn–N": [102]}, "centre's_charge_e": {"intrinsic": 1.05, "Bader": 1.49}, "centre's_intrinsic_spin_population": 0.5, "dipole_moment_D": 2.13, "highest_filled_level_eV": -5.59, "orbital_gap_eV": 2.64, "zero_point_energy_kJ_per_mol": 197.7, "entropy_at_298_K_J_per_mol_K": 360, "strongest_harmonic_infrared_bands_[cm⁻¹,km/mol]": [[522, 143], [538, 77], [616, 84], [624, 161], [1552, 78]], "atoms_Å": "Sn 0.000 0.000 0.000; N 0.830 1.448 -1.190; H 1.823 1.349 -1.354; H 0.374 1.498 -2.094; N -0.260 0.990 1.775; H 0.408 1.744 1.884; H -0.202 0.408 2.600; N -1.914 -0.113 -0.720; H -2.598 -0.089 0.028; H -2.112 -0.926 -1.289"}}, {"species": "NH2", "name": "aminyl radical", "formula": "H2N", "smiles": "[NH2]", "spin": "doublet", "⟨S²⟩_in_ωB97M-V": 0.753}], "run_times": ["search over shapes, conformers and spins, with the learned potential OrbMol-v2, 3 runs (3 to 13 atoms): 13 to 180 s each on 4 vCPUs (AMD EPYC).", "PBE0-D3(BJ) relaxations and vibrations, in the DFT code, 3 runs (3 to 13 atoms): 11 to 268 s each on 4 vCPUs (AMD EPYC).", "single points in four functionals, with PBE0's charges and bond orders, in the DFT code, 3 runs (3 to 13 atoms): 13 to 100 s each on 4 vCPUs (AMD EPYC).", "PBE0 single points without and with spin–orbit coupling, in the DFT code, 3 runs (3 to 13 atoms): 6 to 50 s each on 4 vCPUs (AMD EPYC).", "CCSD(T) in a triple-zeta basis, and MP2 in a quadruple-zeta one, in the DFT code, 2 runs (10 to 13 atoms): 62 to 93 s each on 16 vCPUs (AMD EPYC).", "CCSD(T) in a triple-zeta basis, and MP2 in a quadruple-zeta one, in the DFT code (3 atoms): 6 s on 4 vCPUs (AMD EPYC).", "PBE0-D3(BJ) single points of the two unrelaxed fragments, in the DFT code (10 atoms): 9 s on 4 vCPUs (AMD EPYC)."]}